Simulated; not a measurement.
{"formula": "RbAgYCl5", "space_group": "C2/c", "property": "Bader charges", "method": {"name": "r²SCAN+rVV10, with Bader's analysis of the density", "program": "our DFT code", "known_error": "In our tests on over 100 crystals, our DFT code's and VASP's mean charges of an element differed by 0.01 e in the median, and by about 0.3 e at most, in perchlorates, where our DFT code's match a calculation with all the electrons."}, "notes": ["A Bader charge is not an oxidation state: in a salt it's usually smaller, and in an alloy it also counts how the atoms share the space.", "Our own script averages the atoms' charges, and gives any maximum of the density on a bond between two like atoms of a non-metal or metalloid to those atoms.", "The remaining notes are on the crystal's structure and ground state.", "r²SCAN+rVV10 puts Cu's and Ag's filled d levels too high, so such a compound's gap is typically 1 to 2 eV too narrow, and can close."], "structure": {"cell": {"a": 8.397, "b": 12.136, "c": 9.745, "beta": 106.89}, "sites": [["Rb", "4e", 0, 0.3557, 0.25], ["Ag", "4e", 0, 0.669, 0.25], ["Y", "4a", 0, 0, 0], ["Cl", "4e", 0, 0.0847, 0.25], ["Cl", "8f", 0.1128, 0.1938, 0.5991], ["Cl", "8f", 0.1897, 0.4364, 0.9643]], "relaxed_in": "r²SCAN+rVV10", "starting_structure": "a calculated one from the Alexandria database"}, "values": {"mean_charges_e": {"Rb": 0.88, "Ag": 0.6, "Y": 2.18, "Cl": -0.73}, "mean_basin_volumes_Å3": {"Rb": 28.6, "Ag": 24.4, "Y": 13.9, "Cl": 33.8}}, "ground_state": {"method": "r²SCAN+rVV10", "program": "our DFT code", "energy_above_hull_meV_per_atom": 52, "magnetic_order": "none"}, "run_times": {"this_property": ["Our DFT code, r²SCAN+rVV10 single point with Bader charges (16 atoms, 100 k-points): 26 s on 16 vCPUs (Intel Xeon)."]}}